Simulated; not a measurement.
{"formula": "Ca3CrN4", "space_group": "Pnma", "property": "band gap under pressure", "method": {"name": "r²SCAN, from cells of slightly less and more volume with the shape and atoms relaxed, at 0 K", "program": "dft", "known_error": "In our tests of r²SCAN on nine mostly stiff crystals without moments, the gap's dE/d ln V was on average 1.0 eV from the measured one and its dE/dP 7 meV per GPa, though a soft crystal's error per GPa can be many times that."}, "notes": ["The remaining notes are on the crystal's structure and ground state.", "The gap in r²SCAN is typically 20 to 30% too narrow, by our tests."], "caution": "Some of these results are doubtful; see the notes after them.", "structure": {"cell": {"a": 7.024, "b": 8.342, "c": 7.388}, "sites": [["Ca", "4c", 0.1451, 0.25, 0.0559], ["Ca", "8d", 0.0583, 0.5442, 0.28], ["Cr", "4c", 0.2127, 0.25, 0.5089], ["N", "4c", 0.1925, 0.25, 0.7454], ["N", "4c", 0.4879, 0.25, 0.0826], ["N", "8d", 0.1686, 0.5773, 0.9488]], "relaxed_in": "r²SCAN", "starting_structure": "a calculated one from the Alexandria database"}, "values": {"gap_slope_with_pressure_meV_per_GPa": 4.9, "gap_slope_with_log_volume_eV": -0.49, "least_direct_gap_slope_with_log_volume_eV": -0.49, "hydrostatic_bulk_modulus_GPa": 100}, "ground_state": {"method": "r²SCAN", "program": "dft", "energy_above_hull_meV_per_atom": 61, "band_gap_eV": 1.76, "magnetic_order": "none"}, "notes_on_the_results": {"notes": ["With 2% less and more volume (steps of 0.02 in ln V), and the shape and atoms relaxed, the pressure changes by +2.10 and −1.90 GPa, which is a bulk modulus of 100 GPa. Each 1% of volume changes a by 0.22%, b by 0.28% and c by 0.50%.", "The r²SCAN gap changes by +11 meV when squeezed and by −9 meV when stretched, so dE/d ln V is −0.49 eV and dE/dP is 4.9 meV per GPa.", "The gap stays direct, so the least direct gap has nearly the same slope.", "Its elastic constants didn't settle whether the structure is mechanically stable, and these results are for it with its symmetry kept.", "A slope of under 1 eV in the volume is within the method's error, so even its sign is unsure.", "The remaining notes are on the crystal's structure and ground state.", "The crystal lies 61 meV per atom above another structure of this formula, one built by analogy with a form of Sr₃CrN₄, in space group Pbca."]}, "run_times": {"this_property": ["r²SCAN relaxation in a fixed cell, 8 runs (32 atoms, 96 k-points): from 24 s (2 steps) to 42 s (5 steps) on 16 vCPUs (AMD EPYC), summing to 4.3 min.", "r²SCAN single point with band energies, 3 runs (32 atoms, 24 k-points, bands at 30 k-points): 12 to 15 s each on 16 vCPUs (AMD EPYC), summing to 39 s.", "Together these used 80 vCPU-minutes."]}}